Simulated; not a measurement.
{"formula": "Zr0.75Ti0.25Si", "space_group": "Pnma", "property": "random alloy", "of": {"alloy": "Zr1-xTixSi", "x": 0.25}, "method": {"name": "r²SCAN on a special quasirandom cell of 64 atoms, at 0 K and without the entropy of mixing", "program": "The DFT code, and icet 4.0 for the arrangement", "known_error": "We have no test on such alloys, and in our tests on eight alloys of two metals, the mixing energy missed the measured or fitted one by 17 meV per atom on average, and by 48 in Cu–Au."}, "notes": ["Neither end member was found to have moments, and the cell was calculated without spin.", "The distances are means over each shared site's 7 nearest atoms.", "The formation energy is relative to ω-Zr (lower in r²SCAN than its usual form), ω-Ti (lower in r²SCAN than its usual form) and diamond Si."], "values": {"mixing_energy_meV_per_atom": 27.4, "interaction_parameter_eV_per_shared_site": 0.292, "formation_energy_eV_per_atom": -0.906, "density_g_per_cm3": 5.3, "volume_Å3_per_atom": 17.0, "volume_above_vegards_law_percent": 0.6, "mean_nearest_neighbour_distances_Å": {"Zr–Si": 2.77, "Ti–Si": 2.72}}, "structure": {"cell": {"a": 6.904, "b": 3.755, "c": 5.247}, "sites": [[{"Zr": 0.75, "Ti": 0.25}, "4c", 0.1759, 0.25, 0.1256], ["Si", "4c", 0.043, 0.25, 0.6389]], "relaxed_in": "r²SCAN", "starting_structure": "one between the relaxed ZrSi and TiSi, both begun in the structure of ZrSi, which is a calculated one from the Materials Project"}, "ground_state": {"method": "r²SCAN", "program": "dft", "energy_above_hull_meV_per_atom": 27}, "notes_on_the_results": {"notes": ["The mixing energy takes the end members on the cell's own k-points, and would be 27.1 meV per atom with them on their usual meshes. In our tests on small cells of metals, the k-points left errors of up to 4 meV per atom in the mixing energy.", "The structure is the supercell's average, in ZrSi's symmetry, and the atoms lie up to 0.10 Å from its sites. A learned potential took the relaxation's first steps, and DFT finished it.", "Another structure of this formula, one from OQMD in space group Pm, lies 3 meV per atom below the crystal, which counts as a tie, and has nearly the same volume."]}, "run_times": {"this_property": ["r²SCAN single point, 5 runs (8 atoms): from 4 s (224 k-points, light settings) to 8 s (630 k-points) on 4 vCPUs (AMD EPYC), summing to 30 s.", "r²SCAN relaxation (8 atoms, 280 k-points, 5 steps): 5 s on 16 vCPUs (AMD EPYC).", "r²SCAN single point with band energies, 2 runs (8 atoms, 320 k-points): 6 s (bands at 282 k-points) and 7 s (bands at 852 k-points) on 16 vCPUs (AMD EPYC).", "r²SCAN single point with band energies, 2 runs (8 atoms, 320 k-points): 5 s (bands at 20 k-points) and 6 s (bands at 30 k-points) on 4 vCPUs (AMD EPYC).", "The learned potential PET-MAD, first guess at the structure, which DFT may not use (8 atoms): 12 s on 4 vCPUs (Intel Xeon).", "r²SCAN single point, 7 runs (8 atoms): from 9 s (280 k-points, light settings) to 57 s (960 k-points) on 4 vCPUs (Intel Xeon), summing to 2.9 min.", "r²SCAN single point (64 atoms, 120 k-points): 4.0 min on 16 vCPUs (Intel Xeon).", "r²SCAN relaxation, 3 runs: from 11 s (8 atoms, 700 k-points, 4 steps) to 3.2 min (64 atoms, 48 k-points, 4 steps) on 16 vCPUs (Intel Xeon), summing to 3.7 min.", "r²SCAN single point with band energies, 2 runs (8 atoms, 360 k-points): 7 s (bands at 320 k-points) and 9 s (bands at 970 k-points) on 16 vCPUs (Intel Xeon).", "r²SCAN single point with band energies, 2 runs (8 atoms, 360 k-points): 13 s (bands at 40 k-points) and 19 s (bands at 52 k-points) on 4 vCPUs (Intel Xeon).", "The learned potential PET-MAD, relaxations of the shaken end members, with the choice of their supercell, 2 runs: 34 s (64 atoms) and 44 s (96 atoms) on 4 vCPUs (AMD EPYC).", "HSE06 single point with band energies, 2 runs (8 atoms, bands at 8 k-points): 17 s (128 k-points) and 23 s (108 k-points) on 16 vCPUs (Intel Xeon).", "icet and the learned potential PET-MAD, search for a special quasirandom structure, and its relaxation to start DFT from (64 atoms): 35 s on 4 vCPUs (AMD EPYC).", "Together these used 2.8 vCPU-hours.", "Its runs, timed or not, include those on its pure end members."]}}